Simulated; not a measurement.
{"formula": "Hf2SeS3", "space_group": "P-3m1", "property": "relaxed structure and formation energy", "method": {"name": "r²SCAN+rVV10", "program": "dft", "known_error": "On layered crystals in our tests, it missed measured formation enthalpies by 0.08 eV per atom and volumes by 1.9% on average. Its competing phases and elements may have used one too. Put on one zero, their energies agreed within 0.13 meV per atom in nine of ten, but about one magnetic run in fifty ended in another state."}, "notes": ["A learned potential took the relaxation's first steps, and DFT finished it. No distortion of lower symmetry was looked for, except any that an order of spins or orbitals brings, so the crystal may be unstable against one.", "The values with spin–orbit coupling rest on a further run, with no atom moved. All the others leave it out.", "The hull is built from a list of measured and predicted phases of these elements, in the same method. Most of those were relaxed by a learned potential and then loosely by DFT, which in a few left the potential's cell as it was.", "In our tests the cohesive energies of 22 transition metals missed by 0.4 eV per atom on average, and a compound carries its elements' errors in proportion.", "A label such as Hf1 counts that element's sites, in the structure's order.", "The formation energy is relative to hcp Hf, trigonal Se and orthorhombic S₈.", "Our list of phases has no other structure of this formula, so none was compared."], "caution": "Some of these results are doubtful; see the notes after them.", "structure": {"cell": {"a": 7.316, "c": 5.995}, "sites": [["Hf", "1a", 0, 0, 0], ["Hf", "3e", 0.5, 0, 0], ["Se", "2d", "1/3", "2/3", 0.2693], ["S", "6i", 0.1669, 0.8331, 0.7631]], "relaxed_in": "r²SCAN+rVV10", "before_relaxation": {"source": "a calculated one from the Alexandria database", "space_group": "P-3m1", "cell": {"a": 7.352, "c": 6.733}, "sites": [["Hf", "1a", 0, 0, 0], ["Hf", "3e", 0.5, 0, 0], ["Se", "2d", "1/3", "2/3", 0.2432], ["S", "6i", 0.1671, 0.8329, 0.7886]]}}, "values": {"formation_energy_eV_per_atom": -1.738, "energy_above_hull_meV_per_atom": 3, "cohesive_energy_eV_per_atom": 5.96, "band_gap_eV": 1.04, "gap_is_direct": false, "least_direct_gap_eV": 1.21, "density_g_per_cm3": 6.36, "volume_Å3_per_atom": 23.16, "magnetic_order": "none", "formation_energy_with_spin_orbit_eV_per_atom": -1.736, "band_gap_with_spin_orbit_eV": 0.98, "least_direct_gap_with_spin_orbit_eV": 1.09, "dimensions_of_bonding": 2, "is_polar": false, "nearest_neighbours_Å": {"Hf–S": 2.54, "Hf–Se": 2.66}, "neighbours": {"Hf1": "6 S at 2.55 Å [HfS₆ octahedron]", "Hf2": "4 S at 2.54 Å and 2 Se at 2.66 Å [HfS₄Se₂ octahedron]", "Se": "3 Hf at 2.66 Å", "S": "3 Hf (2 at 2.54 and 1 at 2.55 Å)"}, "shortest_distances_of_other_pairs_Å": {"Hf–Hf": 3.66}, "lowest_mixture_of_other_formulas": [{"formula": "HfS2", "space_group": "P-3m1", "share_of_atoms": 0.75, "formation_energy_eV_per_atom": -1.806, "structure_is_from": "the Materials Project"}, {"formula": "HfSe2", "space_group": "P-3m1", "share_of_atoms": 0.25, "formation_energy_eV_per_atom": -1.545, "structure_is_from": "the Materials Project"}], "energy_above_that_mixture_meV_per_atom": 3}, "notes_on_the_results": {"notes": ["Through its 6 S, Hf1 shares edges with 6 Hf. Through its 2 Se and 4 S, Hf2 shares edges with 6 Hf.", "The strongest bonds, judged by their lengths, form layers, and the shortest contact between those is Se–S at 3.63 Å.", "No moments survive from a start with parallel spins.", "The band gap is indirect, from a point near k = (0.15, 0.04, 0) to A. The least direct gap lies at A. Here k is in the reciprocal axes of the conventional cell.", "At its size, the gap in r²SCAN+rVV10 is typically 20 to 40% too narrow, by our tests, and can be under half the real one."]}, "run_times": {"relaxation_and_ground_state": ["The learned potential PET-MAD, first guess at the structure, which DFT may not use (12 atoms): 9 s on 4 vCPUs (Intel Xeon).", "r²SCAN+rVV10 single point, 2 runs (12 atoms, 36 k-points): 11 s and 19 s (spin-polarised) on 4 vCPUs.", "r²SCAN+rVV10 relaxation (12 atoms, 36 k-points, 7 steps): 22 s on 4 vCPUs (AMD EPYC).", "r²SCAN+rVV10 relaxation (12 atoms, 175 k-points, 4 steps): 12 s on 16 vCPUs (AMD EPYC).", "r²SCAN+rVV10 single point with band energies (12 atoms, 48 k-points, bands at 56 k-points): 9 s on 16 vCPUs (AMD EPYC).", "r²SCAN+rVV10 single point with band energies (12 atoms, 48 k-points, bands at 26 k-points): 16 s on 4 vCPUs (AMD EPYC).", "r²SCAN+rVV10+SOC single point with band energies (12 atoms, 36 k-points, bands at 11 k-points): 10 s on 16 vCPUs (AMD EPYC).", "Together these used 13 vCPU-minutes."]}}